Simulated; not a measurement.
{"material": "KNbO₃/PbSnO₃ on LaScO₃(001)", "family": "junctions of perovskite oxides", "design": {"substrate": "LaScO3", "face": "001", "first": "KNbO3", "second": "PbSnO3"}, "junction": "KNbO₃/PbSnO₃ on LaScO₃(001)", "structure": "perovskite", "substrate": "LaScO₃", "face": "(001)", "method": {"program": "dft", "version": "0.2.0 for most permittivities and relaxations of superlattices", "settings": "PAW at 520 eV. Each layer is relaxed in r²SCAN as a strained bulk crystal. Its band edges are those of a dielectric-dependent hybrid, which is PBE0 with its share of exact exchange set once to the inverse of the layer's electronic permittivity in r²SCAN. r²SCAN adds the shifts from a finer k-mesh and from spin–orbit coupling. The potentials at the atoms of an r²SCAN superlattice line up the two layers, whose middles are held while the interfaces relax, and the barriers are the mean of its two interfaces'."}, "check_against_measurements": {"summary": "The barrier for holes was compared with five measured junctions (Schafranek et al., 2011; Treske et al., 2015; Baniecki et al., 2017; Kim et al., 2019; Hoffmann et al., 2026), which are too few for a verdict. Two of the five are photoemission values that their authors think 0.3 and 0.4 eV too small, and two more junctions were left out since laboratories disagree. Its mean error was 0.58 eV in a value, more than the measured values' mean size of 0.34 eV, and 0.43 eV in a change between two junctions, which beats predicting no change (0.73 eV) only through one of the five. Two barriers calculated as 1.1 eV were measured as 0.16 and 0.30 eV, and one calculated as −0.54 eV as 0.15 eV. HSE06, which hadn't been chosen beforehand, did better on the same five, with 0.37 eV in a value and 0.16 eV in a change. The barrier for electrons did worse than predicting no change, with a mean error of 1.2 eV on six junctions, whose values were derived from valence offsets and gaps, or from tunnelling fits that their authors call underestimates (Kim et al., 2017 and 2019; Cho et al., 2021). Alloys and the gaps are unchecked.", "properties": {"barrier for holes": {"bar": "missed, with too few cases, an error in a change of 0.43 eV, against a bar of 0.35 and 0.73 for predicting no change, and an error in a value of 0.58 eV, against a bar of 0.17", "least_change_taken_as_resolved": "0.75 eV"}}, "failed": {"barrier for electrons": "an error in a change of 0.83 eV, against a bar of 0.13 and 0.27 for predicting no change"}}, "warnings": "An alloy is one small ordered cell, the interfaces are undoped, and the atoms don't vibrate. Whether a layer could be grown, or would relax its strain, separate or take another structure, is untested. Each bulk layer keeps a centre of inversion, so a ferroelectric is calculated unpolarised. The superlattice's free planes can polarise. In five junctions with a titanate, barring their moves in the plane changed the r²SCAN line-up by up to 0.05 eV. Relaxed in the DFT code's r²SCAN, eleven alloys' lattice constants lay from 0.1% below to 0.8% above the interpolated ones, so an alloy's strains can be out by that much. Two B cations in equal amounts are in rock-salt order, whose gap may be far from a random alloy's. The layers share an AO plane at one interface and a BO₂ plane at the other, and the barriers are the mean of the two. Those planes leave no charge even where the cations' valences differ, so any electron gas is left out.", "definitions": "The barrier for electrons is the second layer's conduction edge less the first's, and that for holes is the first's valence edge less the second's. Of the four methods, the last is the result, and the only one that the check against measurements speaks of. The substrate only sets the lattice in the plane. Strain is positive under tension, against a lattice that in an alloy is interpolated linearly between calculated ones.", "barriers_from_the_first_layer_into_the_second_eV": {"r²SCAN": {"electrons": 0.657, "holes": -0.32}, "HSE06": {"electrons": 0.616, "holes": -0.464}, "dielectric-dependent hybrid": {"electrons": 0.584, "holes": -0.383}, "that hybrid with spin–orbit coupling": {"electrons": 0.587, "holes": -0.368}}, "calculated_alignment": "staggered (type II)", "layers": [{"material": "KNbO₃", "is_an_ordered_model_of_an_alloy": false, "strains_along_the_cell_vectors_in_the_plane_percent": [1.43, 1.43], "principal_strains_in_the_plane_percent": [1.43, 1.43], "strain_along_the_growth_percent": -0.52, "mean_bonds_A": {"Nb–O": 2.014}, "mean_B_O_B_angles_degrees": {"in the plane": 180.0, "across the plane": 180.0}, "electronic_permittivity_r2scan": 5.81, "share_of_exact_exchange": 0.172, "orbitals_of_the_edges_r2scan": {"valence": {"O 2p": 1.0}, "conduction": {"Nb 4d": 1.0}}, "gap_eV": {"r²SCAN": 1.857, "HSE06": 2.728, "dielectric-dependent hybrid": 2.822, "that hybrid with spin–orbit coupling": 2.785}, "structure_before_relaxing_A": {"symbols": ["O", "O", "O", "O", "O", "O", "O", "O", "O", "O", "O", "O", "Nb", "Nb", "Nb", "Nb", "K", "K", "K", "K"], "cell": [[5.733, 0.0, 0.0], [0.0, 5.733, 0.0], [0.0, 0.0, 7.924057]], "positions": [[1.289925, 1.576575, -0.19813], [4.156425, 1.289925, 0.19813], [1.576575, 4.443075, -0.19813], [4.443075, 4.156425, 0.19813], [0.286609, 0.0, 1.981014], [2.579891, 2.8665, 1.981014], [1.289925, 1.576575, 4.160158], [4.156425, 1.289925, 3.763899], [1.576575, 4.443075, 4.160158], [4.443075, 4.156425, 3.763899], [-0.286609, 0.0, 5.943043], [3.153109, 2.8665, 5.943043], [0.0, 0.0, 0.0], [2.8665, 2.8665, 0.0], [0.0, 0.0, 3.962029], [2.8665, 2.8665, 3.962029], [2.8665, 0.0, 1.981014], [0.0, 2.8665, 1.981014], [2.8665, 0.0, 5.943043], [0.0, 2.8665, 5.943043]]}, "structure_after_relaxing_A": {"symbols": ["O", "O", "O", "O", "O", "O", "O", "O", "O", "O", "O", "O", "Nb", "Nb", "Nb", "Nb", "K", "K", "K", "K"], "cell": [[5.733, 0.0, 0.0], [0.0, 5.733, 0.0], [0.0, 0.0, 7.950226]], "positions": [[1.433238, 1.433248, 7.949945], [4.299738, 1.433252, 0.000281], [1.433262, 4.299748, 7.949945], [4.299762, 4.299752, 0.000281], [0.000409, -3e-06, 1.987557], [2.866091, 2.866497, 1.987557], [1.433238, 1.433248, 3.975394], [4.299738, 1.433252, 3.974832], [1.433262, 4.299748, 3.975394], [4.299762, 4.299752, 3.974832], [5.732591, 3e-06, 5.96267], [2.866909, 2.866503, 5.96267], [-0.0, -0.0, 0.0], [2.8665, 2.8665, 0.0], [-0.0, 0.0, 3.975113], [2.8665, 2.8665, 3.975113], [2.866489, -2e-06, 1.987557], [1.1e-05, 2.866498, 1.987557], [2.866511, 2e-06, 5.96267], [-1.1e-05, 2.866502, 5.96267]]}}, {"material": "PbSnO₃", "is_an_ordered_model_of_an_alloy": false, "strains_along_the_cell_vectors_in_the_plane_percent": [-0.45, -0.45], "principal_strains_in_the_plane_percent": [-0.45, -0.45], "strain_along_the_growth_percent": 0.35, "mean_bonds_A": {"Sn–O": 2.064}, "mean_B_O_B_angles_degrees": {"in the plane": 159.5, "across the plane": 160.3}, "electronic_permittivity_r2scan": 5.58, "share_of_exact_exchange": 0.179, "orbitals_of_the_edges_r2scan": {"valence": {"O 2p": 0.789, "Pb 6s": 0.199}, "conduction": {"O 2s": 0.125, "O 2p": 0.26, "Sn 5s": 0.561, "Pb 6s": 0.046, "Pb 6p": 0.008}}, "gap_eV": {"r²SCAN": 2.195, "HSE06": 2.88, "dielectric-dependent hybrid": 3.024, "that hybrid with spin–orbit coupling": 3.004}, "structure_before_relaxing_A": {"symbols": ["O", "O", "O", "O", "O", "O", "O", "O", "O", "O", "O", "O", "Sn", "Sn", "Sn", "Sn", "Pb", "Pb", "Pb", "Pb"], "cell": [[5.733, 0.0, 0.0], [0.0, 5.733, 0.0], [0.0, 0.0, 8.16614]], "positions": [[1.289925, 1.576575, -0.204165], [4.156425, 1.289925, 0.204165], [1.576575, 4.443075, -0.204165], [4.443075, 4.156425, 0.204165], [0.286634, 0.0, 2.041535], [2.579866, 2.8665, 2.041535], [1.289925, 1.576575, 4.287235], [4.156425, 1.289925, 3.878905], [1.576575, 4.443075, 4.287235], [4.443075, 4.156425, 3.878905], [-0.286634, 0.0, 6.124605], [3.153134, 2.8665, 6.124605], [0.0, 0.0, 0.0], [2.8665, 2.8665, 0.0], [0.0, 0.0, 4.08307], [2.8665, 2.8665, 4.08307], [2.8665, 0.0, 2.041535], [0.0, 2.8665, 2.041535], [2.8665, 0.0, 6.124605], [0.0, 2.8665, 6.124605]]}, "structure_after_relaxing_A": {"symbols": ["O", "O", "O", "O", "O", "O", "O", "O", "O", "O", "O", "O", "Sn", "Sn", "Sn", "Sn", "Pb", "Pb", "Pb", "Pb"], "cell": [[5.733, 0.0, 0.0], [0.0, 5.733, 0.0], [0.0, 0.0, 8.172419]], "positions": [[1.250963, 1.612322, 7.91021], [4.117463, 1.254178, 0.262209], [1.615537, 4.478822, 7.91021], [4.482037, 4.120678, 0.262209], [0.352587, 0.037643, 2.043105], [2.513913, 2.904143, 2.043105], [1.250963, 1.612322, 4.348419], [4.117463, 1.254178, 3.824], [1.615537, 4.478822, 4.348419], [4.482037, 4.120678, 3.824], [5.380413, -0.037643, 6.129314], [3.219087, 2.828857, 6.129314], [0.0, -0.0, -0.0], [2.8665, 2.8665, -0.0], [0.0, -0.0, 4.08621], [2.8665, 2.8665, 4.08621], [2.890001, -0.088829, 2.043105], [-0.023501, 2.777671, 2.043105], [2.842999, 0.088829, 6.129314], [0.023501, 2.955329, 6.129314]]}}], "superlattice": {"thicknesses_A": {"KNbO₃": 21.9, "PbSnO₃": 26.6}, "atoms_held": [1, 3, 6, 8, 11, 14, 17, 20, 23, 26, 29, 31, 34, 36, 39, 42, 45, 48, 51, 53, 56, 59, 63, 66, 70, 73, 76, 79, 82, 85, 89, 92, 95, 98, 102, 105, 108, 111, 115, 118], "structure_before_relaxing_A": {"symbols": ["O", "O", "O", "O", "O", "O", "O", "O", "O", "O", "O", "O", "O", "O", "O", "O", "O", "O", "O", "O", "O", "O", "O", "O", "O", "O", "O", "O", "O", "O", "O", "O", "O", "Nb", "Nb", "Nb", "Nb", "Nb", "Nb", "Nb", "Nb", "Nb", "Nb", "Nb", "K", "K", "K", "K", "K", "K", "K", "K", "K", "K", "K", "O", "O", "O", "O", "O", "O", "O", "O", "O", "O", "O", "O", "O", "O", "O", "O", "O", "O", "O", "O", "O", "O", "O", "O", "O", "O", "O", "O", "O", "O", "O", "O", "O", "O", "O", "O", "O", "O", "O", "Sn", "Sn", "Sn", "Sn", "Sn", "Sn", "Sn", "Sn", "Sn", "Sn", "Sn", "Sn", "Sn", "Pb", "Pb", "Pb", "Pb", "Pb", "Pb", "Pb", "Pb", "Pb", "Pb", "Pb", "Pb", "Pb"], "cell": [[5.733, 0.0, 0.0], [0.0, 5.733, 0.0], [0.0, 0.0, 48.423483]], "positions": [[1.433238, 1.433248, 48.423202], [1.433238, 1.433248, 7.949945], [1.433238, 1.433248, 15.900171], [4.299738, 1.433252, 7.950507], [4.299738, 1.433252, 15.900733], [1.433262, 4.299748, 48.423202], [1.433262, 4.299748, 7.949945], [1.433262, 4.299748, 15.900171], [4.299762, 4.299752, 7.950507], [4.299762, 4.299752, 15.900733], [0.000409, 5.732997, 1.987557], [0.000409, 5.732997, 9.937783], [0.000409, 5.732997, 17.888009], [2.866091, 2.866497, 1.987557], [2.866091, 2.866497, 9.937783], [2.866091, 2.866497, 17.888009], [1.433238, 1.433248, 3.975394], [1.433238, 1.433248, 11.92562], [1.433238, 1.433248, 19.875846], [4.299738, 1.433252, 3.974832], [4.299738, 1.433252, 11.925058], [4.299738, 1.433252, 19.875284], [1.433262, 4.299748, 3.975394], [1.433262, 4.299748, 11.92562], [1.433262, 4.299748, 19.875846], [4.299762, 4.299752, 3.974832], [4.299762, 4.299752, 11.925058], [4.299762, 4.299752, 19.875284], [5.732591, 3e-06, 5.96267], [5.732591, 3e-06, 13.912896], [2.866909, 2.866503, 5.96267], [2.866909, 2.866503, 13.912896], [2.866909, 2.866503, 21.863122], [-0.0, -0.0, -0.0], [-0.0, -0.0, 7.950226], [-0.0, -0.0, 15.900452], [2.8665, 2.8665, 7.950226], [2.8665, 2.8665, 15.900452], [-0.0, -0.0, 3.975113], [-0.0, -0.0, 11.925339], [-0.0, -0.0, 19.875565], [2.8665, 2.8665, 3.975113], [2.8665, 2.8665, 11.925339], [2.8665, 2.8665, 19.875565], [2.866489, 5.732998, 1.987557], [2.866489, 5.732998, 9.937783], [2.866489, 5.732998, 17.888009], [1.1e-05, 2.866498, 1.987557], [1.1e-05, 2.866498, 9.937783], [1.1e-05, 2.866498, 17.888009], [2.866511, 2e-06, 5.96267], [2.866511, 2e-06, 13.912896], [5.732989, 2.866502, 5.96267], [5.732989, 2.866502, 13.912896], [5.732989, 2.866502, 21.863122], [1.250963, 1.612322, 23.644017], [1.250963, 1.612322, 31.816436], [1.250963, 1.612322, 39.988855], [4.117463, 1.254178, 24.168435], [4.117463, 1.254178, 32.340854], [4.117463, 1.254178, 40.513273], [4.117463, 1.254178, 0.262209], [1.615537, 4.478822, 23.644017], [1.615537, 4.478822, 31.816436], [1.615537, 4.478822, 39.988855], [4.482037, 4.120678, 24.168435], [4.482037, 4.120678, 32.340854], [4.482037, 4.120678, 40.513273], [4.482037, 4.120678, 0.262209], [0.352587, 0.037643, 25.949331], [0.352587, 0.037643, 34.12175], [0.352587, 0.037643, 42.294169], [2.513913, 2.904143, 25.949331], [2.513913, 2.904143, 34.12175], [2.513913, 2.904143, 42.294169], [1.250963, 1.612322, 28.254645], [1.250963, 1.612322, 36.427064], [1.250963, 1.612322, 44.599483], [4.117463, 1.254178, 27.730226], [4.117463, 1.254178, 35.902645], [4.117463, 1.254178, 44.075064], [1.615537, 4.478822, 28.254645], [1.615537, 4.478822, 36.427064], [1.615537, 4.478822, 44.599483], [4.482037, 4.120678, 27.730226], [4.482037, 4.120678, 35.902645], [4.482037, 4.120678, 44.075064], [5.380413, 5.695357, 21.863121], [5.380413, 5.695357, 30.03554], [5.380413, 5.695357, 38.207959], [5.380413, 5.695357, 46.380378], [3.219087, 2.828857, 30.03554], [3.219087, 2.828857, 38.207959], [3.219087, 2.828857, 46.380378], [-0.0, -0.0, 23.906226], [-0.0, -0.0, 32.078645], [-0.0, -0.0, 40.251064], [2.8665, 2.8665, 23.906226], [2.8665, 2.8665, 32.078645], [2.8665, 2.8665, 40.251064], [2.8665, 2.8665, -0.0], [-0.0, -0.0, 27.992436], [-0.0, -0.0, 36.164855], [-0.0, -0.0, 44.337274], [2.8665, 2.8665, 27.992436], [2.8665, 2.8665, 36.164855], [2.8665, 2.8665, 44.337274], [2.890001, 5.644171, 25.949331], [2.890001, 5.644171, 34.12175], [2.890001, 5.644171, 42.294169], [5.709499, 2.777671, 25.949331], [5.709499, 2.777671, 34.12175], [5.709499, 2.777671, 42.294169], [2.842999, 0.088829, 21.863121], [2.842999, 0.088829, 30.03554], [2.842999, 0.088829, 38.207959], [2.842999, 0.088829, 46.380378], [0.023501, 2.955329, 30.03554], [0.023501, 2.955329, 38.207959], [0.023501, 2.955329, 46.380378]]}, "structure_after_relaxing_A": {"symbols": ["O", "O", "O", "O", "O", "O", "O", "O", "O", "O", "O", "O", "O", "O", "O", "O", "O", "O", "O", "O", "O", "O", "O", "O", "O", "O", "O", "O", "O", "O", "O", "O", "O", "Nb", "Nb", "Nb", "Nb", "Nb", "Nb", "Nb", "Nb", "Nb", "Nb", "Nb", "K", "K", "K", "K", "K", "K", "K", "K", "K", "K", "K", "O", "O", "O", "O", "O", "O", "O", "O", "O", "O", "O", "O", "O", "O", "O", "O", "O", "O", "O", "O", "O", "O", "O", "O", "O", "O", "O", "O", "O", "O", "O", "O", "O", "O", "O", "O", "O", "O", "O", "Sn", "Sn", "Sn", "Sn", "Sn", "Sn", "Sn", "Sn", "Sn", "Sn", "Sn", "Sn", "Sn", "Pb", "Pb", "Pb", "Pb", "Pb", "Pb", "Pb", "Pb", "Pb", "Pb", "Pb", "Pb", "Pb"], "cell": [[5.733, 0.0, 0.0], [0.0, 5.733, 0.0], [0.0, 0.0, 48.423483]], "positions": [[1.427588, 1.386816, 48.259005], [1.433238, 1.433248, 7.949945], [1.395627, 1.413808, 15.894233], [4.299738, 1.433252, 7.950507], [4.263931, 1.452055, 15.907267], [1.410029, 4.330742, 48.253051], [1.433262, 4.299748, 7.949945], [1.396238, 4.318674, 15.891259], [4.299762, 4.299752, 7.950507], [4.264095, 4.281502, 15.904954], [0.065939, 5.715474, 1.972987], [0.000409, 5.732997, 9.937783], [-0.022374, 5.727041, 17.886576], [2.808716, 2.840656, 2.03519], [2.866091, 2.866497, 9.937783], [2.797821, 2.86985, 17.875385], [1.412069, 1.397788, 4.005006], [1.433238, 1.433248, 11.92562], [1.401218, 1.408184, 19.893037], [4.32679, 1.394828, 3.964397], [4.299738, 1.433252, 11.925058], [4.264427, 1.452017, 19.806378], [1.44594, 4.276708, 4.007621], [1.433262, 4.299748, 11.92562], [1.396406, 4.317807, 19.899107], [4.285991, 4.27359, 3.967078], [4.299762, 4.299752, 11.925058], [4.253723, 4.293344, 19.825983], [5.723744, -0.01758, 5.967974], [5.732591, 3e-06, 13.912896], [2.875491, 2.84603, 5.971283], [2.866909, 2.866503, 13.912896], [2.933452, 2.814945, 21.81973], [-0.028905, 0.023561, 0.027589], [0.0, 0.0, 7.950226], [0.164897, -0.000649, 15.895812], [2.8665, 2.8665, 7.950226], [3.029555, 2.867055, 15.900746], [0.006417, 0.164989, 3.998484], [0.0, 0.0, 11.925339], [0.154447, 0.002655, 19.862908], [2.862311, 3.040521, 3.963535], [2.8665, 2.8665, 11.925339], [3.030076, 2.874265, 19.86026], [2.862582, 5.785506, 1.986911], [2.866489, 5.732998, 9.937783], [2.943036, 5.735749, 17.871068], [-0.000191, 2.921731, 1.991372], [1.1e-05, 2.866498, 9.937783], [0.080626, 2.866694, 17.876467], [2.869802, 0.042107, 5.984111], [2.866511, 2e-06, 13.912896], [5.730711, 2.909289, 5.98407], [5.732989, 2.866502, 13.912896], [5.786993, 2.892227, 21.871151], [1.2813, 1.584685, 23.838562], [1.250963, 1.612322, 31.816436], [1.243294, 1.618201, 40.012591], [4.078696, 1.197526, 23.966179], [4.117463, 1.254178, 32.340854], [4.107666, 1.244331, 40.502663], [4.358433, 1.425999, 0.026604], [1.685238, 4.534634, 23.722198], [1.615537, 4.478822, 31.816436], [1.622396, 4.48517, 40.006935], [4.481558, 4.11917, 24.042859], [4.482037, 4.120678, 32.340854], [4.493206, 4.107973, 40.500176], [4.328343, 4.340703, 0.0206], [0.288689, -0.167156, 25.948466], [0.352587, 0.037643, 34.12175], [0.33048, 0.030031, 42.296376], [2.587918, 3.026796, 25.950871], [2.513913, 2.904143, 34.12175], [2.535152, 2.90944, 42.294565], [1.223684, 1.647318, 28.168381], [1.250963, 1.612322, 36.427064], [1.200876, 1.655659, 44.54638], [4.091899, 1.228989, 27.762067], [4.117463, 1.254178, 35.902645], [4.05985, 1.18608, 44.152452], [1.644137, 4.509438, 28.229657], [1.615537, 4.478822, 36.427064], [1.680107, 4.533507, 44.544332], [4.530482, 4.077612, 27.804056], [4.482037, 4.120678, 35.902645], [4.549966, 4.04302, 44.176161], [5.542048, 5.734149, 21.815299], [5.393169, 5.696379, 30.037345], [5.380413, 5.695357, 38.207959], [5.530973, 5.67932, 46.388779], [3.207367, 2.834891, 30.039139], [3.219087, 2.828857, 38.207959], [3.143102, 2.809692, 46.372793], [0.026018, -0.000864, 23.891262], [0.0, 0.0, 32.078645], [-0.00875, -0.002345, 40.248471], [2.860408, 2.860256, 23.895729], [2.8665, 2.8665, 32.078645], [2.873792, 2.864995, 40.247423], [2.862792, 2.882886, 0.0005], [-0.012351, 0.015382, 27.993838], [0.0, 0.0, 36.164855], [0.004802, -0.004182, 44.342636], [2.880479, 2.861408, 27.997273], [2.8665, 2.8665, 36.164855], [2.854746, 2.856962, 44.337558], [2.807657, 5.600539, 25.913117], [2.890001, 5.644171, 34.12175], [2.854189, 5.634849, 42.300393], [5.741288, 2.92699, 25.939814], [5.709499, 2.777671, 34.12175], [5.734225, 2.766956, 42.29863], [2.980418, 0.075923, 22.004282], [2.851423, 0.078584, 30.032687], [2.842999, 0.088829, 38.207959], [2.847825, 0.071129, 46.406124], [0.01245, 2.967506, 30.019061], [0.023501, 2.955329, 38.207959], [-0.060643, 2.972388, 46.402251]]}}, "run_times": ["r²SCAN relaxation of a strained layer in the DFT code, 4 runs (20 atoms): 23 to 56 s each on 16 vCPUs (AMD EPYC, Intel Xeon).", "r²SCAN bands and permittivity of a strained layer in the DFT code, 2 runs (20 atoms): 54 to 98 s each on 16 vCPUs (AMD EPYC, Intel Xeon).", "r²SCAN, HSE06, dielectric-dependent hybrid and spin–orbit levels of a strained layer in the DFT code, 2 runs (20 atoms): 97 to 168 s each on 16 vCPUs (AMD EPYC, Intel Xeon).", "r²SCAN relaxation of the superlattice (120 atoms): 550 s on 16 vCPUs (Intel Xeon)."]}